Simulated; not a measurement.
{"formula": "La4YAg5", "space_group": "P4/mmm", "property": "optical response and colour of a metal", "method": {"name": "r²SCAN", "program": "dft", "known_error": "In our tests on 21 metals, its reflectance near 633 nm missed the measured one by 4 percentage points in the median, but by 19 to 28 in copper, TiN and AuAl₂, and in an earlier test by 38 in VN."}, "notes": ["The spectrum is that of independent particles, without local fields or spin–orbit coupling. The free electrons' damping isn't calculated, but taken as 0.1 eV. The transitions between bands are smeared by 0.1 eV, and their lifetimes, which would smooth peaks and dips, are left out.", "A reflectance is a flat surface's at normal incidence, and the colour is that of its mirror reflection in daylight. They and ε are means over polarisations. The film is free-standing and has that mean ε, and the sunlight is AM1.5G. The sphere is far smaller than the wavelength, and a value for a range is a mean over photon energy. The dip is the lowest clear local minimum from 390 to 750 nm, and its place is only rough.", "r²SCAN puts the filled d bands of Ag too high, so any transitions from them begin too low, in a true metal by some tenths of an eV. r²SCAN misplaces the f levels of La, so the transitions from or to them are unreliable.", "The lowest plasmon is taken as the first energy at which ε₁ rises through zero with an ε₂ under 2, or under 5 if that zero is sharp. The strongest peak of energy loss can lie far higher. Over 8 eV ε₁ often grazes zero, so the plasmon can be many eV wide, and another zero could have counted. Its energy hasn't been tested against measurement."], "structure": {"cell": {"a": 3.77, "c": 18.966}, "sites": [["La", "2g", 0, 0, 0.1942], ["La", "2g", 0, 0, 0.3982], ["Y", "1a", 0, 0, 0], ["Ag", "1d", 0.5, 0.5, 0.5], ["Ag", "2h", 0.5, 0.5, 0.0867], ["Ag", "2h", 0.5, 0.5, 0.2963]], "relaxed_in": "r²SCAN", "starting_structure": "a calculated one from the Alexandria database"}, "values": {"unscreened_plasma_energy_of_free_electrons_eV": 4.52, "least_unscreened_plasma_energy_over_polarisations_eV": 3.82, "polarisation_of_plasmon_and_onset": "across c", "lowest_plasmon_eV": 10.92, "interband_onset_eV": null, "reflectance_percent": {"450 nm": 45, "550 nm": 46, "633 nm": 52, "650 nm": 53}, "permittivity_at_633_nm": {"ε1": -3.7, "ε2": 10}, "dip_in_reflectance": {"wavelength_nm": 560, "reflectance_percent": 45}, "interband_ε2": {"0.5 eV": 39, "0.75 eV": 33, "1 eV": 25, "1.25 eV": 19, "1.5 eV": 14, "2 eV": 9.9, "3 eV": 7.1, "5 eV": 5.0}, "plasmonic_quality_−ε1/ε2_at_633_nm": 0.36, "colour_CIELAB": {"L*": 75, "a*": -2, "b*": 2, "C*": 3}, "sunlight_absorbed_by_an_opaque_piece_percent": 41, "daylight_through_a_10_nm_film_percent": 37, "width_of_hyperbolic_range_eV": 0.0, "absorption_of_a_small_sphere_in_water_um2_per_um3": {"400 to 700 nm": 28, "700 to 1350 nm": 7.6}, "mean_interband_ε2_from_800_to_2500_nm": 25}, "ground_state": {"method": "r²SCAN", "program": "dft", "energy_above_hull_meV_per_atom": 12, "magnetic_order": "none"}, "notes_on_the_results": {"notes": ["The free electrons' plasma energy is 4.52 eV (4.8 across c and 3.8 along c). The plasmon is given for light polarised across c, where the crystal conducts best. That polarisation's ε₁ first rises through zero at 3.65 eV, but with an ε₂ of 6.2 that is too damped to count as a plasmon. The lowest zero that is sharp, or has little loss, is the plasmon at 10.92 eV.", "Up to 8 eV, the mean ε₂ of the transitions between bands has a local peak of 6.8 at 5.5 eV. For light polarised across c, the ε₂ of the transitions between bands is already over 1 at 0.3 eV, the lowest energy that is looked at, so no onset is given. A clear window, in which it stays under 1 just above the plasmon, is looked for only where the plasmon lies under 5 eV.", "At 633 nm, depending on the polarisation, it reflects 51% across c and 53% along c, a contrast of 2 points.", "Between 0.5 and 5 eV, a small sphere of it in water absorbs with its most prominent peak at 4.45 eV, where its cross-section for each volume is 68 μm² per μm³ and ε is −0.55 + 5.1i. The sphere's plasmon needs ε₁ near −3.5 and a small ε₂.", "From 5.92 eV to 6.06 eV, ε₁ is negative for one polarisation and positive for another, and that is the widest of several such stretches. But to count as hyperbolic it has to be larger in size than ε₂ in both, and no such range is 0.05 eV wide. Within that stretch it comes nearest at 6.01 eV, where ε is −0.37 + 6.9i across c and 0.34 + 6.3i along c."]}, "run_times": {"this_property": ["r²SCAN single point with independent-particle optics (10 atoms, 256 k-points, 128-point k-mesh for the optics, 206 bands, k·p interpolation between the k-points): 3.9 min on 4 vCPUs (AMD EPYC)."]}}